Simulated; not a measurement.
{"formula": "NbP4O12", "space_group": "C2/c", "property": "refractive index and optical absorption", "method": {"name": "r²SCAN by independent particles, moved to HSE06's gap, without excitons, local fields, phonons or spin–orbit coupling", "program": "dft", "known_error": "We have no test on magnets, and in our tests on 54 other crystals with direct gaps over 1.2 eV, it missed the refractive index measured below the gap by 3% on average."}, "notes": ["The onsets share the error of HSE06's gap. In our one test on a magnet of a 4d or 5d metal HSE06's gap was about 2 eV wider than the measured one, and in 44 magnetic insulators of 3d metals it missed by 0.7 eV on average.", "Coordinates of k are in the reciprocal axes of the conventional cell.", "The remaining notes are on the crystal's structure and ground state.", "r²SCAN can choose the wrong magnetic order, or give one to a crystal that really has none."], "caution": "Some of these results are doubtful; see the notes after them.", "values": {"refractive_index_at_long_wavelengths": 1.66, "electronic_permittivity": 2.76, "refractive_index_at_589_nm": 1.69, "refractive_index_at_589_nm_by_polarisation": {"along b": 1.66, "at 46° from c": 1.67, "at 14° from a": 1.75}, "birefringence_at_long_wavelengths": 0.07, "birefringence_at_589_nm": 0.088, "abbe_number": null, "onset_of_direct_absorption_at_1_per_μm_eV": 2.44, "onset_above_band_gap_eV": 0.07, "onset_of_direct_absorption_at_10_per_μm_eV": 5.48, "direct_absorption_at_589_nm_per_μm": 0, "efficiency_of_an_ideal_solar_cell_0.5_μm_thick_by_direct_absorption_percent": 4.1}, "structure": {"cell": {"a": 12.141, "b": 8.367, "c": 10.356, "beta": 121.42}, "sites": [["Nb", "4e", 0, 0.0547, 0.25], ["P", "8f", -0.0003, 0.2638, 0.973], ["P", "8f", 0.2009, 0.4844, 0.1871], ["O", "8f", 0.0282, 0.1244, 0.9058], ["O", "8f", 0.0248, 0.2328, 0.4018], ["O", "8f", 0.1131, 0.3616, 0.6602], ["O", "8f", 0.1179, 0.3846, 0.033], ["O", "8f", 0.1856, 0.0432, 0.3251], ["O", "8f", 0.2294, 0.4024, 0.3248]], "relaxed_in": "r²SCAN", "starting_structure": "a calculated one from the Materials Project"}, "ground_state": {"method": "r²SCAN", "program": "dft", "energy_above_hull_meV_per_atom": 16, "magnetic_order": "antiferromagnetic", "kind_of_order_is_decided_in_this_method": false}, "notes_on_the_results": {"notes": ["Every transition is moved up by 1.41 eV, which makes the least direct gap 2.39 eV, as in HSE06. That is also its band gap, to within 0.02 eV.", "The transition across r²SCAN's least direct gap, at the zone-boundary point k = (1, 0, 0), is forbidden or nearly so: its Kane energy 2|p|²/m is under 0.01 eV. No transition at that point up to 3.0 eV higher has a mean Kane energy of 1 eV.", "Some polarisation reaches 1 per μm at 2.42 eV, but from 3.64 to 5.12 eV none does, and only at 5.45 eV do they all. The first polarisation lies at 3° from a and the last along b, 90° apart. In between, the strongest absorption falls back to 0.00 per μm, at 2.66 eV.", "Up to 9 eV, the mean ε₂, smoothed by 0.1 eV, has 5 peaks, of which the lowest in energy and the most prominent are 0.14 at 2.9 eV, 1.2 at 5.6 eV, 1.0 at 6.1 eV and 2.0 at 7.6 eV.", "The mean index doesn't rise from 656 nm to 486, where it is 1.68 and 1.65, so it has no Abbe number.", "Sunlight (AM1.5G) offers 7.9 mA/cm² above the band gap of 2.37 eV, of which a film 500 nm thick on a mirror, with no reflection at its front, absorbs 2.2. With only the radiative loss of a perfect absorber with that gap, a film's efficiency would be 4.1%. That is as uncertain as the absorption near the edge.", "The shift exceeds the gap that it corrects, so the strength of the absorption near the edge is uncertain. Where that absorption is strong, the index is uncertain too, even at long wavelengths. In a magnet one shift for all transitions is crude, and those within an ion's own shell, which colour many such crystals, are missing.", "A weaker band lies below the main absorption, and the onset at 1 per μm may be either's.", "The remaining notes are on the crystal's structure and ground state.", "Learned potentials relaxed some other structures of this formula and put them higher, and DFT didn't calculate them, so one may still be lower.", "The magnetic order is undecided, since the lowest states are too close to rank with confidence.", "The gap depends on the order: in r²SCAN and on the same k-points, another state, with a net moment of 1.0 μB per formula unit, has a gap that is 0.20 eV narrower.", "Without a U, the gap in r²SCAN of a compound with moments on an open d shell can be several times too narrow."]}, "run_times": {"this_property": ["HSE06 single point with band energies (34 atoms, 18 k-points, bands at 4 k-points, spin-polarised): 2.4 min on 16 vCPUs (Intel Xeon).", "r²SCAN single point with independent-particle optics (34 atoms, 100 k-points, 213 bands, k·p interpolation between the k-points, spin-polarised): 3.1 min on 16 vCPUs (Intel Xeon).", "r²SCAN single point with independent-particle optics (34 atoms, 100 k-points, 1 k-point for the optics, 53 empty bands, spin-polarised): 58 s on 16 vCPUs (AMD EPYC).", "Together these used 1.7 vCPU-hours."]}}